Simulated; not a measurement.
{"formula": "CuPdF5", "space_group": "Immm", "property": "refractive index and optical absorption", "method": {"name": "r²SCAN by independent particles, moved to HSE06's gap, without excitons, local fields, phonons or spin–orbit coupling", "program": "dft", "known_error": "We have no test on magnets, and in our tests on 54 other crystals with direct gaps over 1.2 eV, it missed the refractive index measured below the gap by 3% on average."}, "notes": ["The onsets share the error of HSE06's gap. In our tests on 44 magnetic insulators of 3d metals, HSE06 missed the measured gap, mostly an edge of absorption, by 0.7 eV on average, and was usually too wide.", "The remaining notes are on the crystal's structure and ground state.", "r²SCAN can choose the wrong magnetic order, or give one to a crystal that really has none."], "caution": "Some of these results are doubtful; see the notes after them.", "values": {"refractive_index_at_long_wavelengths": 2.87, "electronic_permittivity": 9.46, "refractive_index_at_589_nm": 1.85, "refractive_index_at_589_nm_by_polarisation": {"along a": 2.43, "along b": 1.68, "along c": 1.43}, "birefringence_at_long_wavelengths": 2.479, "birefringence_at_589_nm": 0.999, "abbe_number": null, "onset_of_direct_absorption_at_1_per_μm_eV": 1.75, "onset_above_band_gap_eV": 0.34, "onset_of_direct_absorption_at_10_per_μm_eV": 1.75, "direct_absorption_at_589_nm_per_μm": 52, "efficiency_of_an_ideal_solar_cell_0.5_μm_thick_by_direct_absorption_percent": 21.3}, "structure": {"cell": {"a": 3.61, "b": 6.396, "c": 7.91}, "sites": [["Cu", "2a", 0, 0, 0], ["Pd", "2c", 0.5, 0.5, 0], ["F", "2b", 0, 0.5, 0.5], ["F", "4g", 0, 0.3105, 0], ["F", "4i", 0, 0, 0.2537]], "relaxed_in": "r²SCAN", "starting_structure": "a calculated one from the Alexandria database"}, "ground_state": {"method": "r²SCAN", "program": "dft", "energy_above_hull_meV_per_atom": 63, "magnetic_order": "antiferromagnetic"}, "notes_on_the_results": {"notes": ["Every transition is moved up by 1.34 eV, which makes the least direct gap 1.75 eV, as in HSE06. The band gap in HSE06 is 1.40 eV, and without phonons nothing is absorbed between the two.", "The transition across r²SCAN's least direct gap is allowed: its Kane energy 2|p|²/m is 1.04 eV, as a mean over polarisations (0.00 along a, 0.18 along b and 2.9 along c). Several states lie at each end, and the Kane energy is summed over those at one end.", "Up to 9 eV, the mean ε₂, smoothed by 0.1 eV, has 5 peaks, of which the lowest in energy and the most prominent are 47 at 1.8 eV, 4.2 at 3.2 eV, 4.7 at 4.0 eV and 2.2 at 7.0 eV.", "Light of 589 nm lies above the direct gap, so the index there is the real part of a complex one, which we haven't tested and which can change fast with the wavelength. The mean index doesn't rise from 656 nm to 486, where it is 2.70 and 1.84, so it has no Abbe number.", "The mean indices, the absorption, its onsets and the efficiency are from n and k averaged over the three principal polarisations, whose permittivities are the eigenvalues of the complex tensor. The electronic permittivity is the mean of those eigenvalues in the static limit, and so needn't be the mean index squared. At 589 nm the three polarisations have indices of 1.43, 1.68 and 2.43, and coefficients 4πk/λ of 143, 5.1 and 6.6 per μm. Where the polarisations differ much, a real film or powder can be far from their mean, depending on its grains' size and orientation. For the first polarisation, ε₁ is negative, and a flat face would reflect 89% of the light, so the coefficient says how fast light dies away inside the crystal, and not how much of a beam is absorbed. Strong transitions at lower photon energies push at least one polarisation's ε₁ near or below zero there. Local fields and those transitions' lifetimes would move and weaken that resonance, so the values at this wavelength are only rough.", "Sunlight (AM1.5G) offers 32.8 mA/cm² above the band gap of 1.40 eV, of which a film 500 nm thick on a mirror, with no reflection at its front, absorbs 21.2 by direct transitions. With only the radiative loss of a perfect absorber with that gap, a film's efficiency would be 21.3%. With so indirect a gap a real film also absorbs with a phonon's help, as silicon does, and could be far more efficient. That is as uncertain as the absorption near the edge.", "The shift exceeds the gap that it corrects, so the strength of the absorption near the edge is uncertain. Where that absorption is strong, the index is uncertain too, even at long wavelengths. In a magnet one shift for all transitions is crude, and those within an ion's own shell, which colour many such crystals, are missing. Its magnetic order, with its orbitals, has less symmetry than the given structure, and so adds to any difference between polarisations. Domains, or warmth, would average that part out.", "The remaining notes are on the crystal's structure and ground state.", "In its magnetic order, a distortion shifts atoms by up to 0.01 Å, which is averaged out in the structure that is given.", "Without a U, the gap in r²SCAN of a compound with moments on an open d shell can be several times too narrow."]}, "run_times": {"this_property": ["HSE06 single point with band energies (28 atoms, 24 k-points, bands at 7 k-points, spin-polarised): 93 s on 16 vCPUs (AMD EPYC).", "r²SCAN single point with independent-particle optics (28 atoms, 120 k-points, 60-point k-mesh for the optics, 245 bands, k·p interpolation between the k-points, spin-polarised): 90 s on 16 vCPUs (AMD EPYC).", "r²SCAN single point with independent-particle optics (28 atoms, 120 k-points, 1 k-point for the optics, 53 empty bands, spin-polarised): 45 s on 16 vCPUs (AMD EPYC).", "Together these used 61 vCPU-minutes."]}}